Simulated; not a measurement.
{"formula": "Cs4SeF2", "space_group": "Cmcm", "property": "band gap", "method": {"name": "HSE06, without phonons or spin–orbit coupling, but for the values that name the coupling", "program": "dft", "known_error": "In our tests on 150 semiconductors to which it gave 1 to 4 eV, HSE06 missed the measured gap by 0.3 eV on average, and was up to about 1 eV too narrow in ionic ones."}, "notes": ["Coordinates of k are in the reciprocal axes of the conventional cell."], "values": {"band_gap_eV": 2.95, "gap_type": "indirect, but nearly direct", "valence_top_at": "zone-boundary point k = (0, 1, 0)", "conduction_bottom_at": "Γ", "least_direct_gap_eV": 2.97, "least_direct_gap_at": "Γ", "band_gap_with_spin_orbit_eV": 2.92}, "structure": {"cell": {"a": 4.701, "b": 13.563, "c": 14.697}, "sites": [["Cs", "4a", 0, 0, 0], ["Cs", "4c", 0, 0.4258, 0.25], ["Cs", "8f", 0, 0.269, 0.6098], ["Se", "4c", 0, 0.1109, 0.25], ["F", "8f", 0, 0.3708, 0.0576]], "relaxed_in": "r²SCAN+rVV10", "starting_structure": "a calculated one from the Alexandria database"}, "ground_state": {"method": "r²SCAN+rVV10", "program": "dft", "energy_above_hull_meV_per_atom": 43, "band_gap_eV": 2.43, "magnetic_order": "none"}, "notes_on_the_results": {"notes": ["The gap with spin–orbit coupling is HSE06's, less the 0.03 eV that the coupling takes from the gap in r²SCAN on this structure."]}, "run_times": {"this_property": ["HSE06 single point with band energies (14 atoms, 24 k-points, bands at 4 k-points): 24 s on 16 vCPUs (Intel Xeon).", "r²SCAN single point, 2 runs (14 atoms): 12 s (24 k-points) and 12 s (96 k-points) on 4 vCPUs.", "r²SCAN single point with band energies (14 atoms, 24 k-points, bands at 44 k-points): 9 s on 16 vCPUs (Intel Xeon).", "r²SCAN single point with band energies (14 atoms, 24 k-points, bands at 16 k-points): 11 s on 4 vCPUs (AMD EPYC).", "r²SCAN+SOC single point with band energies (14 atoms, 24 k-points, with a search for the band edges over many further k-points): 23 s on 16 vCPUs (Intel Xeon).", "Together these used 17 vCPU-minutes.", "Of these, the runs added for a study of the band edges with spin–orbit coupling (methods run: r²SCAN, r²SCAN+SOC) used 11 vCPU-minutes.", "A calculation may also rest on runs that weren't added for it."]}}